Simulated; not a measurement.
{"formula": "AgSnSi2Te6", "space_group": "C2/c", "property": "Mössbauer parameters", "of": {"nucleus": "119Sn"}, "method": {"name": "r²SCAN+rVV10", "program": "dft", "known_error": "In our tests its isomer shifts missed 27 measured ones by 0.12 mm/s on average, and its splittings were typically a quarter off, and too large for tin(II)."}, "notes": ["The parameters are for atoms at rest. Velocities are for the γ ray of 23.87 keV. The splitting has the sign of eQVzz, for the excited level's tabulated quadrupole moment Q of −132 mb (Stone, IAEA, INDC(NDS)-0833, 2021).", "The isomer shift is against CaSnO₃ or SnO₂, from the density at the nucleus by a straight line that is fitted to the measured shifts of 27 sites. How well it ranks similar crystals hasn't been tested.", "Spin–orbit coupling is left out, which can move the gradients at and beside Sn and Te. In our tests it moved some heavy elements' by next to nothing, and Bi's in Bi₂Se₃ by over half."], "structure": {"cell": {"a": 14.058, "b": 12.833, "c": 7.242, "beta": 106.69}, "sites": [["Ag", "4e", 0, 0.2226, 0.25], ["Sn", "4e", 0, 0.6257, 0.25], ["Si", "8f", 0.1986, 0.0724, 0.7559], ["Te", "8f", 0.1153, 0.4265, 0.1671], ["Te", "8f", 0.1276, 0.082, 0.0398], ["Te", "8f", 0.1443, 0.2458, 0.5938]], "relaxed_in": "r²SCAN+rVV10", "starting_structure": "a calculated one from the Alexandria database"}, "values": {"sites": {"Sn": {"isomer_shift_mm_per_s": 3.11, "quadrupole_splitting_mm_per_s": 0.21, "Vzz_1e21_V_per_m2": -2.52, "asymmetry": 0.21, "Vzz_axis": "at 46° to its shortest bond (to Te)"}}}, "ground_state": {"method": "r²SCAN+rVV10", "program": "dft", "energy_above_hull_meV_per_atom": 103, "magnetic_order": "none"}, "notes_on_the_results": {"notes": ["By Löwdin's projections, Sn's valence shell holds 1.76 s and 2.04 p electrons, of which the p orbital along the axis of Vzz holds 0.69 electrons, and the two across it 0.67 each on average. These counts move charge from anions to cations, so they compare only between sites with like neighbours, and to about 0.03 electron. In our tests an imbalance of under 0.2 electron followed the gradient poorly. In a few test crystals an s electron was worth about +3.6 mm/s of shift, and a p electron −0.4."]}, "run_times": {"this_property": ["r²SCAN+rVV10 single point with electric field gradients, 2 runs (20 atoms): 44 s (144 k-points) and 72 s (320 k-points) on 16 vCPUs (Intel Xeon).", "r²SCAN+rVV10 single point (20 atoms, 144 k-points): 87 s on 16 vCPUs (Intel Xeon).", "Together these used 54 vCPU-minutes."]}}